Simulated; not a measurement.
{"formula": "LuPd", "space_group": "Pm-3m", "property": "a structure, formation energy and energy above competing phases from up to four learned potentials", "method": {"name": "a look by learned potentials, starting from the crystal as relaxed in r²SCAN", "program": "UPET 0.3.1; MACE 0.3.16; ASE 3.30", "run_in": "the learned potential PET-MAD", "as_run": ["Learned potentials relaxed the crystal again, with its symmetry kept, so the structure and all values here come from their relaxations and not from DFT's. They give no moments and no gap. This is PET-MAD's structure."], "in_general": "Up to four learned potentials, and not DFT, relax the crystal, its elements and its likeliest competing phases: PET-MAD 1.6 and PET-OMATPES, which learned r²SCAN, and PET-OMat and MACE-MPA-0, which learned PBE. The first that suits it gives the values. None has dispersion or tells magnetic orders apart. For nine in ten dense, nonmagnetic crystals, volume was within 1% of r²SCAN's, and energy above competing phases within 25 meV per atom. ASE relaxes each structure, and our own scripts compare their energies. A gas is taken as a solid, with a fixed correction to r²SCAN's gas in the potentials that learned that functional."}, "notes": ["potential | learned from | space group | volume (Å³ per atom) | formation energy (eV per atom) | height above the lowest mixture (meV per atom) | height above the formula's lowest other listed structure (meV per atom)", "Fixed settings of the potentials' relaxations of a crystal and its competing phases, unless a run says otherwise: BFGS moves the atoms and the cell together, in steps of up to 0.15 Å, until the forces are under 0.003 eV/Å or ten energies in a row lie within 0.04 meV per atom. It stops after 300 steps, or fewer in a cell of over 20 atoms, and has then settled only if its energy moved by under 2 meV per atom in the last fifth of those steps."], "structure": {"cell": {"a": 3.416}, "sites": [["Lu", "1a", 0, 0, 0], ["Pd", "1b", 0.5, 0.5, 0.5]], "relaxed_in": "r²SCAN", "starting_structure": "a measured one from the Crystallography Open Database"}, "values": {"volume_in_a_learned_potential_at_its_own_relaxed_structure_in_Å³_per_atom": 19.77, "formation_energy_in_a_learned_potential_at_its_own_relaxed_structures_in_eV_per_atom": -0.949, "energy_above_competing_phases_in_a_learned_potential_at_its_own_relaxed_structures_in_meV_per_atom": -55}, "notes_on_the_results": {"notes": ["Learned potentials relaxed the crystal again, with its symmetry kept, so the structure and all values here come from their relaxations and not from DFT's. They give no moments and no gap. This is PET-MAD's structure.", "Relaxed LuPd: space group Pm-3m, 2 atoms in the primitive cell, 19.77 Å³ per atom, 11.81 g/cm³", "{\"group\": \"Pm-3m\", \"cell\": {\"a\": 3.407}, \"sites\": [[\"Lu\", \"1a\", 0, 0, 0], [\"Pd\", \"1b\", 0.5, 0.5, 0.5]]}", "Neighbours: Lu has 8 Pd at 2.95 Å and 6 Lu at 3.41 Å. Pd has 8 Lu at 2.95 Å and 6 Pd at 3.41 Å.", "PET-MAD | r²SCAN | Pm-3m | 19.77 | −0.949 | −55 | −2", "PET-OMATPES | r²SCAN | Pm-3m | 19.78 | −0.998 | −44 | 13", "PET-OMat | PBE | Pm-3m | 20.32 | −0.966 | −50 | 3", "MACE-MPA-0 | PBE | Pm-3m | 20.38 | −0.975 | −44 | 18", "Each potential's energies are on its own scale. It relaxed the elements too, and the listed phases that were likeliest to compete: 4 compounds of other formulas and 2 other structures of this formula. In PET-MAD the energy above these competing phases is −55 meV per atom, which is the height above the mixture. The crystal lies within 5 meV per atom of the lowest other listed structure in that potential, which counts as a tie.", "In each potential, the lowest mixture is 56% Lu₅Pd₄ (structure by analogy, space group Pnma) and 44% Lu₃Pd₄ (from the Materials Project, space group R-3), by atoms. In each potential, the formula's lowest other listed structure is LuPd (structure by analogy, space group Pnma).", "Relaxing the crystal took 2 steps in PET-MAD, one step in PET-OMATPES (from PET-MAD's result), 2 steps in PET-OMat and 2 steps in MACE-MPA-0."]}, "run_times": {"this_calculation": ["The learned potentials MACE-MPA-0, PET-MAD, PET-OMat and PET-OMATPES, relaxation in each, 11 runs: from 13 s (2 atoms) to 48 s (36 atoms) on 4 vCPUs (AMD EPYC), summing to 5.0 min."]}}